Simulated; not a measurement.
{"formula": "Rb2CdNp3S8", "space_group": "Cm", "property": "electric field gradients and quadrupole couplings", "method": {"name": "r²SCAN+rVV10", "program": "dft", "known_error": "In our tests on 74 crystals, none a known magnet or with a U, 83 quadrupole couplings lay typically 10% from the measured ones, but small ones can be far off, and in four salts with nearly degenerate d orbitals Fe's Mössbauer splittings were mostly 1.6 to 3 times too large."}, "notes": ["The gradients are for atoms at rest. Vzz is the tensor's principal value of largest size. A coupling is the size of eQVzz/h, for the isotope's tabulated quadrupole moment Q (Stone, IAEA, INDC(NDS)-0833, 2021). A site's number counts its element's sites in the structure's order.", "Spin–orbit coupling is left out, which can move the gradients at and beside Np. In our tests it moved some heavy elements' by next to nothing, and Bi's in Bi₂Se₃ by over half.", "The gradients are those of the magnetic state, whose order, uneven filling of the orbitals or slight distortion can give a site a gradient or an asymmetry that the structure's symmetry forbids. Where it makes a site's atoms differ, the largest is given. An NQR line leaves out the hyperfine field of that order, which would split it.", "The remaining notes are on the crystal's structure and ground state.", "A partly filled 5f shell has several states in r²SCAN, and a calculation can end in one that is up to 0.1 eV per atom above the lowest, with another gap and another ranking of the magnetic orders. An order of the 5f electrons can distort a crystal far more here than it really does: in our tests it strained a cubic one by 3.5%.", "The ground state's moments on neptunium are the spins alone, without the orbital moments that spin–orbit coupling brings. The real moments on neptunium, and their order, may be quite different, or they may vanish.", "r²SCAN puts the filled 5f levels of neptunium too high and the empty ones too low, so the real gap may be much wider than r²SCAN's.", "r²SCAN+rVV10 can choose the wrong magnetic order, or give one to a crystal that really has none."], "caution": "Some of these results are doubtful; see the notes after them.", "values": {"sites": {"Rb1": {"Vzz_1e21_V_per_m2": -5.41, "asymmetry": 0.24, "Vzz_axis": "at 26° to its shortest bond (to S)", "isotope": "87Rb", "quadrupole_coupling_size_MHz": 17.5, "highest_NQR_line_MHz": 8.81}, "Rb2": {"Vzz_1e21_V_per_m2": -6.59, "asymmetry": 0.03, "Vzz_axis": "towards a neighbouring S", "isotope": "87Rb", "quadrupole_coupling_size_MHz": 21.3, "highest_NQR_line_MHz": 10.6}, "Cd": {"Vzz_1e21_V_per_m2": 5.27, "asymmetry": 0.73}, "Np1": {"Vzz_1e21_V_per_m2": null}, "Np2": {"Vzz_1e21_V_per_m2": null}, "S1": {"Vzz_1e21_V_per_m2": -0.75, "asymmetry": 0.17, "isotope": "33S", "quadrupole_coupling_size_MHz": 1.25, "highest_NQR_line_MHz": 0.629}, "S2": {"Vzz_1e21_V_per_m2": 2.72, "asymmetry": 0.3, "isotope": "33S", "quadrupole_coupling_size_MHz": 4.56, "highest_NQR_line_MHz": 2.31}, "S3": {"Vzz_1e21_V_per_m2": 3.04, "asymmetry": 0.05, "isotope": "33S", "quadrupole_coupling_size_MHz": 5.1, "highest_NQR_line_MHz": 2.55}, "S4": {"Vzz_1e21_V_per_m2": -0.177, "asymmetry": 0.07, "isotope": "33S", "quadrupole_coupling_size_MHz": 0.298, "highest_NQR_line_MHz": 0.149}, "S5": {"Vzz_1e21_V_per_m2": 1.69, "asymmetry": 0.17, "isotope": "33S", "quadrupole_coupling_size_MHz": 2.84, "highest_NQR_line_MHz": 1.43}, "S6": {"Vzz_1e21_V_per_m2": 3.05, "asymmetry": 0.13, "isotope": "33S", "quadrupole_coupling_size_MHz": 5.12, "highest_NQR_line_MHz": 2.57}}}, "structure": {"cell": {"a": 13.777, "b": 8.005, "c": 9.654, "beta": 123.43}, "sites": [["Rb", "2a", 0, 0, 0], ["Rb", "2a", 0.3248, 0, 0.0406], ["Cd", "2a", 0.512, 0, 0.5313], ["Np", "2a", 0.0017, 0, 0.4887], ["Np", "4b", 0.2541, 0.2529, 0.4926], ["S", "2a", 0.2388, 0, 0.6655], ["S", "2a", 0.2729, 0, 0.3237], ["S", "2a", 0.7388, 0, 0.6712], ["S", "2a", 0.7658, 0, 0.3106], ["S", "4b", 0.0211, 0.2415, 0.3131], ["S", "4b", 0.4894, 0.2663, 0.681]], "relaxed_in": "r²SCAN+rVV10", "starting_structure": "a calculated one from the Alexandria database"}, "ground_state": {"method": "r²SCAN+rVV10", "program": "dft", "energy_above_hull_meV_per_atom": null, "magnetic_order": "ferromagnetic", "kind_of_order_is_decided_in_this_method": false}, "notes_on_the_results": {"notes": ["In 10²¹ V/m², Vzz comes out as +15.8 (asymmetry 0.81) at Np1 and +18.7 (asymmetry 0.46) at Np2. That isn't given as a value, since the f shell may be partly filled, and this calculation can't be relied on for which of its orbitals are filled.", "Where the asymmetry is near 1, Vzz's sign and axis say little.", "The remaining notes are on the crystal's structure and ground state.", "The crystal's relaxation began in space group R3m with 14 atoms in the primitive cell, and didn't keep that symmetry.", "The magnetic order is undecided, since the lowest states are too close to rank with confidence.", "The f electrons can settle in several states here, and a plain start needn't reach the lowest. So after a first relaxation and search of the magnetic orders, the DFT code searched for it, on coarse settings and with no symmetry imposed. The r²SCAN+rVV10 structure and order were then found again, starting from that search's orbitals. A lower state may still exist, as in a larger cell. The crystal isn't compared with competing phases, since their orbitals weren't searched in that way. The ground state wasn't run with spin–orbit coupling."]}, "run_times": {"this_property": ["r²SCAN+rVV10 single point with electric field gradients (14 atoms, 100 k-points, spin-polarised): 13 min on 4 vCPUs (Intel Xeon)."]}}